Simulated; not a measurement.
{"material": "amorphous SiO₂/largely crystalline HfO₂ with an oxide layer of 75% Tl and 25% Sc", "family": "dipole layers between amorphous silica and largely crystalline hafnia", "design": {"dopant": "Sc", "codopant": "Tl", "share": 75}, "added_cations_1e14_per_cm2": {"Sc": 1.81, "Tl": 5.44}, "method": "Learned potentials made this structure. NEP89 quenched the two films, and PET-MAD relaxed them, and then, with every mass set to 25 u, melted the middle of the stack at 5000 K, held it at 3200 K for 4.5 ps, cooled it to 1400 K in 9 ps and then to 100 K, and relaxed it. r²SCAN at 500 eV (PAW, Γ point, dipole correction) then relaxed it for up to 12 steps, towards 0.12 eV/Å. Atoms tagged 0 stayed where the potentials put them, and those tagged 2 moved as one body. The undoped stacks' and crystalline oxides' values were calculated beforehand in the DFT code, with the same PAW files. A threshold shift is the vacuum step of a blank, which is the same stack with a layer of HfO₂, less this stack's.", "check_against_measurements": "This method missed its check: for six elements, differences between mean shifts were 0.32 V off, where 0.25 was allowed and predicting no change gives 0.44. That supports a large change's direction, and not its size. The other quantities are unchecked. Measured with Sc alone, in other stacks: −0.05 V for a whole film of its oxide, with fixed charge taken out (Adachi et al., ECS Transactions 11(4), 157, 2007). No measured shift was compared for Tl.", "limits": "There is no silicon channel, gate metal or fixed charge, and the layer was put at the interface by hand. The potentials have no explicit long-range electrostatics. PET-MAD's energies favour large dipoles more than r²SCAN's do, so it probably exaggerates differences between layers. The slab's free faces can set its gap. The melt's height is fixed by an assumed volume for each oxide, which the added thickness mostly repeats.", "note": "This is one small glass. Its step scatters from glass to glass by 0.6 to 1.2 V, depending on the layer, so only the mean of many is a prediction. A state's shares are as the DFT code divides it among the atoms, and another division would give other shares.", "zero_of_the_shifts": "The blank only adds HfO₂ to HfO₂, which should shift nothing, yet its vacuum step lies 0.26 ± 0.05 V from that of the stack with no layer, for an unknown cause. So the zero of these shifts is unsure by about that much, and those from the blank were mostly more negative than the measured ones.", "threshold_shift_of_all_cells_V": {"mean": -1.043, "standard_error": 0.072, "cells": 125, "mean_from_the_stack_with_no_layer": -0.776}, "r2SCAN": {"vacuum_step_hafnia_less_silica_eV": -0.28, "slab_gap_eV": 2.864, "highest_filled_state_shares": {"O": 0.6, "Si": 0.0, "Hf": 0.04, "Tl": 0.34, "Sc": 0.01}, "lowest_empty_state_shares": {"O": 0.32, "Si": 0.01, "Hf": 0.05, "Tl": 0.61, "Sc": 0.01}, "threshold_shift_V": -1.397, "largest_force_left_eV_per_angstrom": 1.017, "dopants": {"Sc": {"effective_coordination_number": 4.34, "oxygen_bond_angstrom": 2.024, "share_of_its_oxygens_on_Si": 0.25, "share_of_its_oxygens_on_Hf": 0.62}, "Tl": {"effective_coordination_number": 3.17, "oxygen_bond_angstrom": 2.619, "share_of_its_oxygens_on_Si": 0.32, "share_of_its_oxygens_on_Hf": 0.68}}, "Si_O_Si_bridges": 46, "oxygens_on_one_Si": 4, "O_O_bonds": 0}, "structure_from_the_learned_potentials": {"cell_angstrom": [10.5, 10.5, 29.0], "elements": "O O O O Si O O Si Si Si O O Si O O O O Si Si O O O O O Si Si O Si O O O O O Si Si Si O Si Si Si Si O O O O O O Si O O O O O O O O O O Si Si Si O O Si O O Si O O O Si O O O Hf O O Hf O O O Hf O O Hf O Hf Hf O O O O Hf Hf Hf O O O Hf Hf O O O O O O O Hf Hf Hf Hf O O Hf Hf O O O O Hf O O Hf Hf O Hf O Hf O O O Hf O O O O O O Hf O O O O O Tl Tl Tl O Tl O O Sc O Tl Tl O Sc O", "tags": "01001011111001110110111010011010100000000111001001101010000100000110111021211212122221222112111221122222221111111222111112112112121212122222121111111111111111", "positions_angstrom": [[6.782, 2.084, 7.492], [8.954, 8.52, 10.62], [2.41, 1.189, 8.289], [6.141, 0.869, 5.252], [0.797, 6.54, 12.287], [6.708, 7.78, 6.52], [5.1, 7.986, 13.681], [10.404, 0.984, 11.459], [0.017, 5.36, 9.764], [6.23, 9.132, 13.577], [2.151, 6.82, 13.056], [4.824, 8.987, 5.373], [7.979, 6.825, 6.938], [5.034, 3.544, 12.827], [4.71, 6.373, 9.368], [0.949, 6.431, 10.635], [10.348, 5.186, 8.174], [2.47, 0.346, 9.707], [8.301, 7.225, 9.866], [9.706, 1.882, 7.894], [1.304, 0.788, 10.719], [7.711, 8.641, 12.94], [9.028, 5.822, 10.234], [5.014, 4.557, 7.689], [5.16, 10.203, 10.943], [10.426, 5.354, 6.558], [1.465, 5.712, 6.106], [0.905, 3.754, 11.906], [2.208, 9.314, 9.273], [2.702, 5.34, 8.384], [0.48, 3.906, 10.341], [10.083, 3.88, 6.002], [0.176, 2.337, 12.364], [9.359, 0.531, 8.729], [7.016, 2.098, 5.879], [4.957, 0.007, 5.98], [5.346, 5.989, 5.43], [6.513, 0.741, 8.349], [1.21, 9.049, 8.012], [5.143, 7.518, 6.04], [9.977, 2.309, 6.348], [6.863, 6.974, 10.57], [9.906, 10.25, 12.419], [0.238, 5.014, 12.715], [9.336, 6.486, 6.063], [7.905, 10.429, 8.367], [3.75, 0.446, 10.673], [2.366, 6.455, 7.257], [0.948, 1.643, 6.013], [5.746, 10.336, 12.478], [6.116, 0.627, 9.954], [7.331, 5.355, 7.128], [10.148, 7.611, 12.748], [8.602, 1.874, 5.539], [4.185, 3.874, 10.227], [1.222, 7.476, 7.802], [6.362, 3.542, 5.479], [3.753, 7.246, 6.903], [2.174, 0.802, 6.693], [5.248, 7.004, 10.724], [5.979, 4.816, 6.409], [10.334, 9.829, 8.288], [5.356, 10.391, 7.578], [4.13, 4.898, 9.005], [1.809, 9.721, 6.665], [4.923, 8.605, 10.745], [4.088, 4.324, 11.831], [3.577, 0.885, 5.872], [9.303, 1.047, 10.276], [4.604, 5.937, 11.827], [9.156, 8.776, 12.219], [8.545, 7.534, 8.258], [7.738, 5.803, 21.921], [0.416, 4.7, 18.276], [2.486, 6.922, 22.218], [2.54, 7.187, 20.046], [9.537, 6.675, 16.335], [9.488, 1.67, 22.219], [9.512, 9.732, 19.648], [7.736, 8.329, 21.729], [2.537, 4.459, 19.65], [4.236, 4.338, 23.318], [4.228, 3.082, 21.735], [5.987, 8.294, 23.681], [2.486, 1.673, 22.219], [6.0, 9.775, 19.967], [5.989, 6.92, 22.213], [4.236, 9.587, 23.316], [2.489, 5.488, 23.748], [2.482, 9.746, 19.994], [7.218, 2.076, 17.933], [0.734, 8.328, 21.732], [7.787, 8.762, 19.689], [2.556, 0.578, 18.459], [4.245, 3.366, 19.555], [5.99, 5.486, 23.742], [0.735, 3.079, 21.737], [4.231, 9.936, 18.061], [5.884, 0.635, 18.446], [5.988, 1.671, 22.218], [9.488, 3.043, 23.69], [2.484, 8.295, 23.687], [5.987, 0.235, 23.744], [2.488, 0.237, 23.746], [4.236, 0.556, 21.926], [7.736, 3.079, 21.734], [2.072, 8.915, 15.058], [9.49, 6.123, 18.26], [7.58, 3.194, 19.522], [0.877, 3.145, 19.49], [4.248, 8.556, 19.649], [7.792, 7.413, 18.211], [6.64, 9.595, 15.056], [0.737, 9.584, 23.317], [7.738, 9.583, 23.315], [9.488, 0.233, 23.746], [5.92, 4.47, 19.744], [1.17, 9.75, 17.76], [5.976, 7.199, 20.026], [7.735, 8.4, 16.34], [9.521, 7.141, 20.087], [7.738, 0.554, 21.928], [2.588, 6.025, 18.261], [6.009, 6.028, 18.263], [9.486, 8.292, 23.684], [0.732, 8.694, 19.636], [4.308, 4.731, 17.823], [7.739, 4.337, 23.314], [5.916, 1.913, 20.104], [9.486, 5.486, 23.744], [1.281, 2.063, 17.874], [0.738, 4.335, 23.321], [2.528, 1.903, 20.102], [5.986, 3.046, 23.686], [6.421, 6.683, 16.296], [0.738, 0.552, 21.926], [0.739, 5.801, 21.928], [2.486, 3.046, 23.691], [9.489, 6.92, 22.215], [4.228, 8.331, 21.732], [9.481, 2.471, 19.927], [4.236, 5.805, 21.927], [7.31, 9.8, 17.759], [7.952, 4.818, 18.354], [1.367, 0.591, 14.756], [7.013, 2.352, 12.522], [0.436, 4.595, 15.563], [2.506, 3.92, 12.158], [6.764, 5.742, 14.126], [4.225, 1.954, 18.044], [9.49, 9.209, 15.86], [3.21, 7.454, 14.584], [4.253, 7.213, 18.135], [9.389, 1.057, 17.017], [3.905, 3.329, 15.894], [0.816, 7.274, 18.183], [0.655, 8.215, 16.344], [2.31, 6.357, 16.166]]}, "structure_after_r2SCAN": {"cell_angstrom": [10.5, 10.5, 29.0], "elements": "O O O O Si O O Si Si Si O O Si O O O O Si Si O O O O O Si Si O Si O O O O O Si Si Si O Si Si Si Si O O O O O O Si O O O O O O O O O O Si Si Si O O Si O O Si O O O Si O O O Hf O O Hf O O O Hf O O Hf O Hf Hf O O O O Hf Hf Hf O O O Hf Hf O O O O O O O Hf Hf Hf Hf O O Hf Hf O O O O Hf O O Hf Hf O Hf O Hf O O O Hf O O O O O O Hf O O O O O Tl Tl Tl O Tl O O Sc O Tl Tl O Sc O", "tags": "01001011111001110110111010011010100000000111001001101010000100000110111021211212122221222112111221122222221111111222111112112112121212122222121111111111111111", "positions_angstrom": [[6.782, 2.084, 7.492], [8.917, 8.605, 10.594], [2.41, 1.189, 8.289], [6.141, 0.869, 5.252], [0.898, 6.727, 12.218], [6.708, 7.78, 6.52], [5.3, 8.563, 13.95], [10.46, 1.088, 11.459], [0.098, 5.447, 9.753], [6.436, 9.614, 13.57], [2.205, 7.238, 12.949], [4.824, 8.987, 5.373], [7.979, 6.825, 6.938], [5.158, 3.459, 12.724], [4.697, 6.384, 9.387], [1.021, 6.574, 10.563], [10.348, 5.186, 8.174], [2.467, 0.355, 9.705], [8.337, 7.261, 9.871], [9.706, 1.882, 7.894], [1.346, 0.871, 10.706], [7.808, 8.831, 12.987], [9.116, 5.894, 10.256], [5.014, 4.557, 7.689], [5.193, 10.256, 10.893], [10.426, 5.354, 6.558], [1.465, 5.712, 6.106], [1.023, 3.864, 11.924], [2.196, 9.319, 9.277], [2.702, 5.34, 8.384], [0.648, 4.036, 10.348], [10.083, 3.88, 6.002], [0.242, 2.465, 12.322], [9.359, 0.531, 8.729], [7.016, 2.098, 5.879], [4.957, 0.007, 5.98], [5.346, 5.989, 5.43], [6.513, 0.741, 8.349], [1.21, 9.049, 8.012], [5.143, 7.518, 6.04], [9.977, 2.309, 6.348], [6.896, 6.962, 10.528], [9.973, 10.33, 12.372], [0.448, 5.181, 12.7], [9.336, 6.486, 6.063], [7.905, 10.429, 8.367], [3.76, 0.435, 10.641], [2.366, 6.455, 7.257], [0.948, 1.643, 6.013], [5.82, 10.559, 12.339], [6.108, 0.685, 9.905], [7.331, 5.355, 7.128], [10.138, 7.676, 12.67], [8.602, 1.874, 5.539], [4.208, 3.895, 10.231], [1.222, 7.476, 7.802], [6.362, 3.542, 5.479], [3.753, 7.246, 6.903], [2.174, 0.802, 6.693], [5.294, 7.021, 10.722], [5.979, 4.816, 6.409], [10.334, 9.829, 8.288], [5.356, 10.391, 7.578], [4.13, 4.898, 9.005], [1.809, 9.721, 6.665], [4.993, 8.631, 10.793], [4.212, 4.348, 11.829], [3.577, 0.885, 5.872], [9.349, 1.101, 10.264], [4.692, 5.962, 11.857], [9.206, 8.895, 12.173], [8.545, 7.534, 8.258], [8.465, 7.94, 21.552], [1.136, 6.862, 18.112], [3.213, 9.06, 21.849], [3.198, 9.306, 19.687], [10.113, 8.912, 16.036], [10.215, 3.808, 21.85], [10.2, 11.796, 19.171], [8.463, 10.467, 21.36], [3.282, 6.532, 19.384], [4.963, 6.476, 22.949], [4.955, 5.219, 21.366], [6.713, 10.432, 23.312], [3.213, 3.811, 21.85], [6.68, 11.896, 19.583], [6.715, 9.058, 21.844], [4.962, 11.725, 22.947], [3.216, 7.626, 23.379], [3.155, 11.852, 19.552], [7.91, 4.161, 17.528], [1.46, 10.466, 21.363], [8.448, 10.891, 19.323], [3.24, 2.698, 18.036], [4.993, 5.42, 19.221], [6.716, 7.624, 23.373], [1.461, 5.217, 21.368], [4.901, 12.011, 17.648], [6.573, 2.72, 18.046], [6.714, 3.808, 21.849], [10.214, 5.181, 23.321], [3.211, 10.433, 23.318], [6.713, 2.372, 23.376], [3.214, 2.374, 23.377], [4.963, 2.694, 21.557], [8.463, 5.216, 21.365], [2.471, 10.1, 14.494], [10.204, 8.266, 17.931], [8.34, 5.238, 19.147], [1.601, 5.239, 19.186], [4.919, 10.639, 19.252], [8.446, 9.469, 17.93], [7.006, 10.79, 14.559], [1.463, 11.722, 22.948], [8.464, 11.721, 22.946], [10.214, 2.371, 23.377], [6.7, 6.532, 19.44], [1.829, 11.926, 17.256], [6.655, 9.33, 19.696], [8.371, 10.286, 15.986], [10.3, 9.261, 19.713], [8.464, 2.692, 21.559], [3.256, 7.996, 17.969], [6.704, 8.059, 18.019], [10.213, 10.43, 23.315], [1.445, 10.761, 19.23], [5.055, 6.756, 17.581], [8.465, 6.474, 22.946], [6.649, 4.001, 19.727], [10.212, 7.624, 23.375], [2.043, 4.284, 17.479], [1.464, 6.473, 22.952], [3.246, 3.985, 19.725], [6.712, 5.184, 23.317], [7.238, 8.404, 16.062], [1.464, 2.69, 21.558], [1.466, 7.938, 21.559], [3.212, 5.183, 23.322], [10.215, 9.057, 21.846], [4.955, 10.468, 21.363], [10.22, 4.494, 19.596], [4.962, 7.942, 21.558], [7.866, 11.808, 17.278], [8.763, 6.865, 18.04], [3.618, 1.98, 14.408], [7.334, 2.432, 12.883], [0.929, 6.044, 15.612], [2.638, 3.933, 12.245], [7.843, 6.557, 14.784], [4.932, 4.023, 17.678], [9.908, 11.36, 15.356], [3.294, 8.4, 14.223], [4.93, 9.238, 17.79], [10.121, 3.04, 16.546], [4.546, 5.518, 15.598], [1.568, 9.399, 17.686], [1.118, 10.448, 15.889], [2.939, 7.544, 15.981]]}, "run_times": ["melt and quench of 2 cells with the learned potential PET-MAD, 64 runs (158 atoms): 2,250 to 5,019 s each on 4 vCPUs (AMD EPYC, Intel Xeon).", "r²SCAN relaxation, 125 runs (158 atoms): 89 to 966 s each on 16 vCPUs (AMD EPYC, Intel Xeon).", "HSE06 single point, 4 runs (158 atoms): 521 to 695 s each on 16 vCPUs (AMD EPYC, Intel Xeon)."]}